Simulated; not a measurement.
{"formula": "KAcZn2H8", "space_group": "P-3", "property": "spin–orbit splittings at the band edges", "method": {"name": "r²SCAN with spin–orbit coupling", "program": "dft", "known_error": "In our tests on 11 semiconductors with no atom heavier than tellurium, r²SCAN's split-off energies were typically 5% under the measured ones (in Carrier and Wei, arXiv:cond-mat/0403409), while its gaps are usually too narrow, and its spin splittings have had only one test against measurement (Sakano et al., arXiv:1205.3005)."}, "notes": ["The bands, and so the gap, were made self-consistent with spin–orbit coupling, with no atom moved.", "The crystal has an inversion, which with time reversal keeps every level twofold, so no band's spins are split.", "The remaining notes are on the crystal's structure and ground state.", "The gap in r²SCAN is typically 20 to 30% too narrow, by our tests.", "With spin–orbit coupling a gap in r²SCAN is usually too narrow, so it needn't be nearer the real one than the gap without."], "values": {"r²SCAN_gap_without_the_coupling_eV": 3.6, "r²SCAN_gap_with_the_coupling_eV": 3.49, "valence_top_at": "Γ", "conduction_bottom_at": "Γ", "valence_spin_splitting_meV": 0, "valence_spin_splitting_coefficient_α_eV_Å": 0, "conduction_spin_splitting_meV": 0, "conduction_spin_splitting_coefficient_α_eV_Å": 0}, "structure": {"cell": {"a": 4.959, "c": 8.469}, "sites": [["K", "1a", 0, 0, 0], ["Ac", "1b", 0, 0, 0.5], ["Zn", "2d", "1/3", "2/3", 0.2954], ["H", "2d", "1/3", "2/3", 0.4944], ["H", "6g", 0.0571, 0.3231, 0.2531]], "relaxed_in": "r²SCAN", "starting_structure": "a calculated one from the Alexandria database"}, "ground_state": {"method": "r²SCAN", "program": "dft", "energy_above_hull_meV_per_atom": 36, "magnetic_order": "none"}, "notes_on_the_results": {"notes": ["Without the coupling, the conduction edge at Γ has three levels within 122 meV. With it, the second pair of levels there lies 127 meV higher than the first, and the third 214 meV higher. The closest fit to one threefold level has a split-off energy of 147 meV. That doesn't count as a value, since they may be unrelated f levels of Ac.", "Without the coupling, the valence edge isn't a threefold level that lies clear of the other bands, so it gets no split-off energy."]}, "run_times": {"this_property": ["r²SCAN+SOC single point with band energies (12 atoms, 75 k-points, with a search for the band edges over many further k-points): 55 s on 16 vCPUs (Intel Xeon)."]}}